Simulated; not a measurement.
{"formula": "KSbO3", "space_group": "R-3", "property": "band gap", "method": {"name": "HSE06, without phonons or spin–orbit coupling, but for the values that name the coupling", "program": "dft"}, "notes": ["HSE06's band edges were sought on its k-mesh, at points where the ground state's bands lie at or near their edges, and where its own levels pointed to a narrower gap. So a place that symmetry doesn't fix is usually taken from those bands, and is only rough.", "The change that spin–orbit coupling makes to the gap is from HSE06 made self-consistent with it.", "Coordinates of k are in the reciprocal axes of the conventional cell.", "The remaining notes are on the crystal's structure and ground state.", "A real form can lie above another if it is made at high pressure or temperature. DFT can also misrank two forms, as r²SCAN puts rutile above anatase, and hcp Co above bcc."], "caution": "The crystal's structure or ground state is in some doubt; see the notes after the results.", "values": {"band_gap_eV": 4.64, "gap_type": "indirect", "valence_top_at": "near k = (0.32, −0.18, 0.77)", "conduction_bottom_at": "Γ", "least_direct_gap_eV": 4.84, "least_direct_gap_at": "Γ", "band_gap_with_spin_orbit_eV": 4.64, "least_direct_gap_with_spin_orbit_eV": 4.83}, "structure": {"cell": {"a": 5.397, "c": 18.313}, "sites": [["K", "6c", 0, 0, 0.1416], ["Sb", "6c", 0, 0, 0.336], ["O", "18f", 0.0049, 0.4, 0.9379]], "relaxed_in": "r²SCAN", "starting_structure": "a calculated one from the Materials Project"}, "ground_state": {"method": "r²SCAN", "program": "dft", "energy_above_hull_meV_per_atom": 6, "band_gap_eV": 3.6, "band_gap_with_spin_orbit_eV": 3.6, "magnetic_order": "none"}, "notes_on_the_results": {"notes": ["The remaining notes are on the crystal's structure and ground state.", "The crystal lies 6 meV per atom above another structure of this formula, a measured one (COD 1011292) in space group Pn-3."], "on_the_method": {"known_error": "In our tests on crystals other than halides to which it gave 4 to 6 eV, HSE06 missed 14 measured band gaps by 0.4 eV on average, nearly always too narrow, and 28 edges of absorption by as much, either way."}}, "run_times": {"this_property": ["HSE06 single point with band energies, 2 runs (10 atoms): 11 s (25 k-points, bands at 1 k-point) and 29 s (36 k-points, bands at 3 k-points) on 16 vCPUs.", "HSE06+SOC single point with band energies (10 atoms, 25 k-points, bands at 1 k-point): 38 s on 16 vCPUs (AMD EPYC).", "Together these used 21 vCPU-minutes."]}}